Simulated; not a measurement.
{"formula": "Ra2YbTaO6", "space_group": "Fm-3m", "property": "magnetic ground state among collinear orders", "method": {"name": "r²SCAN", "program": "dft", "known_error": "On compounds of Ce, Yb and the actinides in our tests, it told rightly whether a magnet has a net moment or is an antiferromagnet in 29 of 41, and gave moments to 30 of 43 that have no magnetic order."}, "notes": ["The moments are spins alone, and a site's is that within a sphere whose radius is about 0.4 of its atom's shortest bond.", "The values with spin–orbit coupling rest on a further run, with no atom moved and the spins started along c. All the others leave it out.", "Nearly all the compounds of Ra from which the hull is built are copies of like elements' compounds, so a missing competing phase is likelier than usual.", "r²SCAN binds trivalent Yb too weakly, by about 0.6 eV for each Yb atom beyond its usual error, and divalent YbCl₂ by 0.4, in our tests against measurement. It also puts Yb's filled 4f levels too high, which narrows the gap of a compound of divalent Yb or closes it.", "Beside the open 4f shell of trivalent Ce, Eu or Yb, the gap in r²SCAN usually opens at the 4f levels, and was 4 to 8 times too narrow in our tests on five oxides.", "With spin–orbit coupling a gap in r²SCAN is usually too narrow, so it needn't be nearer the real one than the gap without."], "caution": "Some of these results are doubtful; see the notes after them.", "structure": {"cell": {"a": 8.484}, "sites": [["Ra", "8c", 0.25, 0.25, 0.25], ["Yb", "4a", 0, 0, 0], ["Ta", "4b", 0.5, 0.5, 0.5], ["O", "24e", 0.2635, 0, 0]], "relaxed_in": "r²SCAN", "starting_structure": "a guess, made by putting other elements into another crystal's structure, with its cell estimated from like compounds, by learned potentials and a fit to DFT's volumes"}, "values": {"magnetic_order": "ferromagnetic", "kind_of_order_is_decided_in_this_method": false, "net_moment_μB_per_formula_unit": 1.0, "magnetisation_T": 0.076, "site_moments_μB": {"Yb": 0.93}, "with_spin_orbit": {"sizes_of_spin_moments_μB": {"Yb": 0.86}, "net_spin_moment_μB_per_formula_unit": 0.91}, "without_it_on_the_same_k_points": {"sizes_of_spin_moments_μB": {"Yb": 0.93}, "net_spin_moment_μB_per_formula_unit": 1.0}, "list_of_orders_from_another_structure_or_filling": [{"order": "spins opposed in half of the Yb–Yb pairs at 6.00 Å", "energy_meV_per_magnetic_atom": 0.0}, {"order": "parallel spins", "energy_meV_per_magnetic_atom": 0}, {"order": "spins opposed in 2/3 of the Yb–Yb pairs at 6.00 Å", "energy_meV_per_magnetic_atom": 0.5}]}, "ground_state": {"method": "r²SCAN", "program": "dft", "energy_above_hull_meV_per_atom": 0}, "notes_on_the_results": {"notes": ["By their coarse meshes of k-points, the list's energies can be several meV off.", "The runs in the list of orders had another structure, spin state or filling of the orbitals than the ground state, so their energies don't measure the coupling of its spins.", "The lowest orders that were compared lie within 1 meV per magnetic atom of each other, so in this method the crystal would order only below about 10 K, if at all, unless other pairs of spins couple more strongly.", "The magnetic order is undecided, since the lowest states are too close to rank with confidence. One of them has opposed spins and no net moment, and the values are for another.", "This is the lowest state found from 11 collinear starts. The list's distances and energies, per Yb, are from rougher runs with fewer k-points, on one structure close to the final one. With the two compared states relaxed and with the full k-points, the best other state lies within 0.1 meV per Yb of it. In the rougher runs, an opposed order at 0.0 meV per Yb has a gap in r²SCAN that is 0.13 eV wider than parallel spins'.", "Parallel spins gain 420 meV per Yb on leaving the crystal's symmetry, under which the electrons share a degenerate level's orbitals equally. That comes from filling some of those orbitals rather than others, together with the distortion, and mostly from the filling if the atoms hardly move.", "Spin–orbit coupling, which the search of orders leaves out, splits an f shell's levels by itself, so the real crystal may gain nothing by distorting."]}}